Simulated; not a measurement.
{"formula": "Eu(BH4)2", "space_group": "Pbcn", "property": "phonon spectrum", "method": {"name": "harmonic phonons by finite displacements in r²SCAN", "program": "Our DFT code for the forces and phonopy 4.13 for the interpolation, with our own scripts for the force constants and sums", "known_error": "In our tests of r²SCAN, 11 of 136 crystals with a measured structure had an imaginary mode, and in 7 crystals whose lowest mode was at 20i to 73i cm⁻¹, VASP's lay within 9 cm⁻¹ of it."}, "notes": ["The LO–TO splitting is from Born charges and ε∞ found by perturbation theory in our DFT code with PBEsol+U, on the crystal as relaxed in PBEsol+U, with a U of 8.8 eV on Eu, so the longitudinal modes and the highest frequency are less sure than the rest.", "The optical frequencies at Γ are without the shift of the longitudinal modes.", "The zone's boundary is listed only where a wave doubles the cell.", "A negative frequency is an imaginary one.", "Wavevectors q are in the reciprocal axes of the conventional cell.", "The remaining notes are on the crystal's structure and ground state.", "r²SCAN can make the volume of a compound of divalent Eu 5% too small.", "r²SCAN puts europium's filled 4f states too high, so the real gap may be much wider than r²SCAN's.", "r²SCAN can choose the wrong magnetic order, or give one to a crystal that really has none."], "caution": "Some of these results are doubtful; see the notes after them.", "values": {"has_imaginary_modes": null, "highest_frequency_cm-1": 2461, "optical_frequencies_at_gamma_cm-1": [30, 33, 38, 39, 51, 66, 68, 68, 79, 97, 102, 114, 114, 130, 135, 138, 169, 174, 178, 180, 185, 200, 209, 212, 212, 216, 222, 240, 249, 250, 262, 277, 284, 293, 295, 295, 302, 303, 328, 329, 335, 403, 407, 415, 420, 423, 429, 429, 432, 436, 437, 439, 439, 439, 448, 457, 466, 1074, 1075, 1075, 1077, 1077, 1078, 1078, 1079, 1103, 1104, 1104, 1105, 1108, 1109, 1110, 1113, 1186, 1188, 1190, 1192, 1193, 1202, 1202, 1202, 1258, 1259, 1260, 1261, 1266, 1267, 1270, 1270, 1280, 1281, 1282, 1285, 1286, 1286, 1286, 1291, 2341, 2341, 2343, 2343, 2345, 2345, 2349, 2351, 2389, 2390, 2394, 2394, 2397, 2401, 2402, 2408, 2413, 2417, 2419, 2422, 2425, 2425, 2436, 2439, 2439, 2440, 2441, 2454, 2454, 2455, 2456, 2460], "highest_longitudinal_frequency_at_gamma_cm-1": 2461, "frequencies_at_zone_boundary_cm-1": {"q = (0, 1/2, 0)": [-9, -9, 34, 34, 46, 46, 55, 55, 61, 61, 73, 73, 92, 92, 118, 118, 150, 150, 159, 159, 162, 162, 190, 190, 199, 199, 220, 220, 224, 224, 249, 249, 249, 249, 289, 289, 295, 295, 295, 295, 329, 329, 332, 332, 402, 402, 421, 421, 426, 426, 430, 430, 436, 436, 439, 439, 444, 444, 461, 461, 1075, 1075, 1076, 1076, 1077, 1077, 1079, 1079, 1104, 1104, 1105, 1105, 1109, 1109, 1112, 1112, 1186, 1186, 1192, 1192, 1195, 1195, 1208, 1208, 1258, 1258, 1260, 1260, 1267, 1267, 1270, 1270, 1281, 1281, 1283, 1283, 1287, 1287, 1289, 1289, 2341, 2341, 2344, 2344, 2344, 2344, 2350, 2350, 2389, 2389, 2394, 2394, 2398, 2398, 2406, 2406, 2416, 2416, 2421, 2421, 2430, 2430, 2439, 2439, 2440, 2440, 2452, 2452, 2455, 2455, 2458, 2458], "q = (1/2, 0, 1/2)": [21, 21, 21, 21, 52, 52, 52, 52, 73, 73, 73, 73, 128, 128, 128, 128, 141, 141, 141, 141, 180, 180, 180, 180, 187, 187, 187, 187, 233, 233, 233, 233, 285, 285, 285, 285, 299, 299, 299, 299, 324, 324, 324, 324, 415, 415, 415, 415, 425, 425, 425, 425, 439, 439, 439, 439, 449, 449, 449, 449, 1076, 1076, 1076, 1076, 1077, 1077, 1077, 1077, 1102, 1102, 1102, 1102, 1112, 1112, 1112, 1112, 1190, 1190, 1190, 1190, 1200, 1200, 1200, 1200, 1261, 1261, 1261, 1261, 1267, 1267, 1267, 1267, 1282, 1282, 1282, 1282, 1288, 1288, 1288, 1288, 2344, 2344, 2344, 2344, 2347, 2347, 2347, 2347, 2393, 2393, 2393, 2393, 2399, 2399, 2399, 2399, 2420, 2420, 2420, 2420, 2428, 2428, 2428, 2428, 2451, 2451, 2451, 2451, 2454, 2454, 2454, 2454], "q = (0, 0, 1/2)": [29, 29, 42, 42, 49, 49, 49, 49, 52, 52, 74, 74, 109, 109, 116, 116, 147, 147, 153, 153, 165, 165, 183, 183, 203, 203, 207, 207, 224, 224, 260, 260, 270, 270, 278, 278, 293, 293, 305, 305, 311, 311, 335, 335, 418, 418, 419, 419, 424, 424, 426, 426, 432, 432, 443, 443, 446, 446, 452, 452, 1076, 1076, 1076, 1076, 1077, 1077, 1077, 1077, 1104, 1104, 1104, 1104, 1111, 1111, 1111, 1111, 1189, 1189, 1190, 1190, 1197, 1197, 1201, 1201, 1260, 1260, 1261, 1261, 1268, 1268, 1268, 1268, 1281, 1281, 1285, 1285, 1286, 1286, 1288, 1288, 2342, 2342, 2343, 2343, 2346, 2346, 2348, 2348, 2391, 2391, 2395, 2395, 2396, 2396, 2402, 2402, 2420, 2420, 2422, 2422, 2425, 2425, 2429, 2429, 2448, 2448, 2451, 2451, 2456, 2456, 2457, 2457], "q = (1/2, 1/2, 1/2)": [30, 30, 30, 30, 49, 49, 49, 49, 76, 76, 76, 76, 135, 135, 135, 135, 144, 144, 144, 144, 175, 175, 175, 175, 184, 184, 184, 184, 240, 240, 240, 240, 281, 281, 281, 281, 296, 296, 296, 296, 325, 325, 325, 325, 415, 415, 415, 415, 426, 426, 426, 426, 437, 437, 437, 437, 450, 450, 450, 450, 1076, 1076, 1076, 1076, 1077, 1077, 1077, 1077, 1102, 1102, 1102, 1102, 1112, 1112, 1112, 1112, 1190, 1190, 1190, 1190, 1200, 1200, 1200, 1200, 1261, 1261, 1261, 1261, 1267, 1267, 1267, 1267, 1283, 1283, 1283, 1283, 1287, 1287, 1287, 1287, 2344, 2344, 2344, 2344, 2347, 2347, 2347, 2347, 2393, 2393, 2393, 2393, 2398, 2398, 2398, 2398, 2422, 2422, 2422, 2422, 2428, 2428, 2428, 2428, 2451, 2451, 2451, 2451, 2453, 2453, 2453, 2453], "q = (1/2, 0, 0)": [30, 30, 30, 30, 40, 40, 44, 44, 67, 67, 76, 76, 95, 95, 122, 122, 154, 154, 163, 163, 165, 165, 186, 186, 188, 188, 206, 206, 222, 222, 252, 252, 260, 260, 287, 287, 295, 295, 307, 307, 315, 315, 330, 330, 416, 416, 417, 417, 426, 426, 431, 431, 431, 431, 442, 442, 444, 444, 455, 455, 1074, 1074, 1076, 1076, 1078, 1078, 1078, 1078, 1100, 1100, 1107, 1107, 1111, 1111, 1112, 1112, 1188, 1188, 1193, 1193, 1198, 1198, 1201, 1201, 1260, 1260, 1262, 1262, 1266, 1266, 1269, 1269, 1281, 1281, 1283, 1283, 1286, 1286, 1289, 1289, 2343, 2343, 2344, 2344, 2346, 2346, 2351, 2351, 2391, 2391, 2395, 2395, 2402, 2402, 2406, 2406, 2415, 2415, 2421, 2421, 2424, 2424, 2439, 2439, 2439, 2439, 2446, 2446, 2456, 2456, 2457, 2457], "q = (1/2, 1/2, 0)": [31, 31, 39, 39, 40, 40, 51, 51, 73, 73, 75, 75, 110, 110, 117, 117, 138, 138, 163, 163, 167, 167, 176, 176, 196, 196, 212, 212, 226, 226, 257, 257, 257, 257, 284, 284, 292, 292, 296, 296, 321, 321, 331, 331, 412, 412, 425, 425, 425, 425, 429, 429, 432, 432, 439, 439, 444, 444, 455, 455, 1075, 1075, 1076, 1076, 1077, 1077, 1078, 1078, 1100, 1100, 1106, 1106, 1109, 1109, 1114, 1114, 1186, 1186, 1193, 1193, 1200, 1200, 1201, 1201, 1260, 1260, 1262, 1262, 1266, 1266, 1269, 1269, 1280, 1280, 1284, 1284, 1286, 1286, 1289, 1289, 2344, 2344, 2344, 2344, 2346, 2346, 2350, 2350, 2392, 2392, 2394, 2394, 2398, 2398, 2403, 2403, 2418, 2418, 2418, 2418, 2435, 2435, 2438, 2438, 2441, 2441, 2442, 2442, 2456, 2456, 2457, 2457], "q = (0, 1/2, 1/2)": [36, 36, 36, 36, 47, 47, 47, 47, 77, 77, 77, 77, 114, 114, 114, 114, 155, 155, 155, 155, 180, 180, 180, 180, 188, 188, 188, 188, 240, 240, 240, 240, 276, 276, 276, 276, 297, 297, 297, 297, 329, 329, 329, 329, 418, 418, 418, 418, 426, 426, 426, 426, 437, 437, 437, 437, 449, 449, 449, 449, 1076, 1076, 1076, 1076, 1077, 1077, 1077, 1077, 1104, 1104, 1104, 1104, 1111, 1111, 1111, 1111, 1190, 1190, 1190, 1190, 1200, 1200, 1200, 1200, 1260, 1260, 1260, 1260, 1268, 1268, 1268, 1268, 1283, 1283, 1283, 1283, 1287, 1287, 1287, 1287, 2343, 2343, 2343, 2343, 2347, 2347, 2347, 2347, 2392, 2392, 2392, 2392, 2400, 2400, 2400, 2400, 2422, 2422, 2422, 2422, 2427, 2427, 2427, 2427, 2450, 2450, 2450, 2450, 2456, 2456, 2456, 2456]}, "dispersion_cm-1": {"(ζ, 0, 0)": {"ζ = 0": [0, 0, 0, 30, 33, 39, 41, 51, 66, 68, 68, 79, 97, 102, 114, 130, 135, 138, "…", 2454, 2454, 2455, 2456, 2460], "ζ = 1/4*": [18, 24, 29, 34, 34, 35, 40, 52, 59, 68, 71, 82, 96, 99, 111, "…", 2452, 2455, 2455, 2456, 2459], "ζ = 1/2": [30, 30, 31, 31, 40, 40, 44, 44, 67, 67, 76, 76, 95, 95, 122, 122, 154, 154, 163, 163, 165, 165, 186, 186, 188, 188, 206, 206, 223, 223, "…", 2439, 2439, 2439, 2439, 2446, 2446, 2456, 2456, 2457, 2457]}, "(0, ζ, 0)": {"ζ = 0": [0, 0, 0, 30, 33, 38, 39, 51, 66, 68, 68, 79, 97, 102, 114, 114, 130, 135, "…", 2454, 2454, 2455, 2456, 2461], "ζ = 1/4*": [5, 14, 25, 32, 34, 40, 45, 53, 61, 69, 71, 78, 91, 106, 107, "…", 2454, 2455, 2455, 2456, 2460], "ζ = 5/12*": [-11, 6, 33, 34, 45, 47, 51, 57, 57, 66, 71, 75, 90, 96, 114, "…", 2453, 2454, 2455, 2457, 2458], "ζ = 1/2": [-9, -9, 34, 34, 46, 46, 55, 55, 61, 61, 73, 73, 92, 92, 118, 118, 150, 150, 159, 159, 162, 162, 190, 190, 199, 199, 220, 220, 224, 224, "…", 2439, 2439, 2440, 2440, 2452, 2452, 2455, 2455, 2458, 2458]}, "(0, 0, ζ)": {"ζ = 0": [0, 0, 0, 30, 33, 38, 51, 65, 66, 68, 68, 79, 102, 114, 114, 117, 135, 138, "…", 2454, 2454, 2455, 2456, 2460], "ζ = 1/4*": [17, 22, 28, 36, 40, 41, 54, 58, 62, 63, 65, 81, 111, 113, 115, "…", 2453, 2454, 2456, 2456, 2459], "ζ = 1/2": [29, 29, 42, 42, 49, 49, 49, 49, 52, 52, 74, 74, 109, 109, 116, 116, 147, 147, 153, 153, 165, 165, 183, 183, 203, 203, 207, 207, 224, 224, "…", 2429, 2429, 2448, 2448, 2451, 2451, 2456, 2456, 2457, 2457]}}, "density_of_states": {"bin_width_cm-1": 200, "percent_of_modes": [20, 13, 12, 0, 0, 17, 14, 0, 0, 0, 0, 11, 14], "percent_imaginary": "<0.1"}, "mean_frequency_cm-1": null, "zero_point_energy_meV_per_atom": null, "vibrational_entropy_J_per_K_mol_atoms": null, "isochoric_heat_capacity_J_per_K_mol_atoms": null}, "structure": {"cell": {"a": 6.654, "b": 8.569, "c": 7.368}, "sites": [["Eu", "4c", 0, 0.1362, 0.25], ["B", "8d", 0.2546, 0.4009, 0.0938], ["H", "8d", 0.1662, 0.319, 0.985], ["H", "8d", 0.2843, -0.0372, 0.5622], ["H", "8d", 0.2094, 0.3734, 0.2509], ["H", "8d", 0.0637, 0.1228, 0.5838]], "relaxed_in": "r²SCAN", "starting_structure": "a calculated one from the Materials Project"}, "ground_state": {"method": "r²SCAN", "program": "our DFT code", "energy_above_hull_meV_per_atom": 6, "magnetic_order": "ferromagnetic"}, "notes_on_the_results": {"notes": ["The force constants are from frozen waves at 8 distinct wavevectors, on a superlattice that is at least 13 Å across. One more wave was calculated, where the interpolation was imaginary.", "It isn't settled whether any mode is imaginary. The lowest calculated mode is 11i cm⁻¹ at q = (0, 1/3, 0). That mode's stiffness is within the calculation's noise of zero. It has 88% of its kinetic energy on Eu and 10% on H. H moves furthest.", "The sums over the modes don't count as values, since they need every mode to be real, which is in doubt. With every imaginary mode taken as a real one of the same size, the sums over the zone give a mean frequency of 1053 cm⁻¹, a zero-point energy of 195.8 meV per atom, and at 298 K an entropy of 13.4 and a heat capacity of 10.7 J/(K·mol of atoms). The lowest gap in the spectrum runs from 82 to 90 cm⁻¹.", "The forces are those of its calculated ferromagnetic order at 0 K.", "The dispersion's lines are in the reciprocal axes of the conventional cell, and run from Γ up to the wave that doubles the primitive cell. A point with * is interpolated, which is least sure for the lowest branches, and can make a real mode imaginary. At ζ = 0 the longitudinal modes have their shift for that direction. A mode with * that lies below the lowest calculated one may be the interpolation's own error. Here the interpolation may well make the lowest modes too soft. Only the lowest and the highest modes are listed, and … stands for the rest.", "The remaining notes are on the crystal's structure and ground state.", "The crystal lies 6 meV per atom above another structure of this formula, one built by analogy with a form of CaB₂H₈, in space group C2/c."]}, "run_times": {"this_property": ["Our DFT code, r²SCAN single point, 189 runs (spin-polarised): from 18 s (44 atoms, 64 k-points) to 2.4 min (132 atoms, 24 k-points) on 16 vCPUs (AMD EPYC), summing to 3.5 h.", "Our DFT code, PBEsol+U single point (44 atoms, 24 k-points, spin-polarised): 13 s on 4 vCPUs (AMD EPYC).", "Our DFT code, PBEsol+U single point (44 atoms, 96 k-points, spin-polarised): 14 s on 16 vCPUs (AMD EPYC).", "Our DFT code, PBEsol+U relaxation (44 atoms, 24 k-points, spin-polarised, 10 steps): 22 s on 16 vCPUs (AMD EPYC).", "Our DFT code, PBEsol+U single point with band energies, 2 runs (44 atoms, 96 k-points, spin-polarised): 18 s (bands at 15 k-points) and 33 s (bands at 72 k-points) on 16 vCPUs (AMD EPYC).", "Our DFT code, PBEsol+U DFPT permittivity and Born charges with their ground state (44 atoms, 36 k-points, further k-points of its own for the field's response, spin-polarised): 28 s on 16 vCPUs (AMD EPYC).", "phonopy, phonon spectrum and thermal properties from given force constants (44 atoms): 30 s on 4 vCPUs (Intel Xeon).", "phonopy, phonon density of states from given force constants (44 atoms): 4 s on 4 vCPUs (Intel Xeon).", "phonopy, phonon dispersion from given force constants (44 atoms): 3 s on 4 vCPUs (Intel Xeon).", "Together these used 57 vCPU-hours."]}}